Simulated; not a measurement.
{"formula": "RbFeNbS3", "space_group": "P2_1/m", "property": "refractive index and optical absorption", "method": {"name": "r²SCAN by independent particles, moved to HSE06's gap, without excitons, local fields, phonons or spin–orbit coupling", "program": "dft", "known_error": "We have no test on magnets, and in our tests on 54 other crystals with direct gaps over 1.2 eV, it missed the refractive index measured below the gap by 3% on average."}, "notes": ["In a magnet one shift for all transitions is crude, and those within an ion's own shell, which colour many such crystals, are missing.", "HSE06 can open a false gap in a magnetic chalcogenide, pnictide or intermetallic compound of V, Cr, Fe, Co or Ni that is really a metal, or make a real gap far too wide: in one of our tests three times the measured one.", "The onsets share the error of HSE06's gap. In our tests on 44 magnetic insulators of 3d metals, HSE06 missed the measured gap, mostly an edge of absorption, by 0.7 eV on average, and was usually too wide.", "The remaining notes are on the crystal's structure and ground state.", "r²SCAN's large moments can open a gap in a chalcogenide or pnictide of Fe, Co or Ni that is really a metal, as FeSe is, though a real gap may also be over twice as wide.", "r²SCAN can choose the wrong magnetic order, or give one to a crystal that really has none.", "r²SCAN puts the magnetic metals Cr, Fe and Co too low in energy beside many of their compounds, so this crystal's energy above the hull may be too high."], "caution": "The crystal's structure or ground state is in some doubt; see the notes after the results.", "structure": {"cell": {"a": 8.671, "b": 3.571, "c": 9.575, "beta": 117.38}, "sites": [["Rb", "2e", 0.011, 0.25, 0.2543], ["Fe", "2e", 0.5215, 0.25, 0.6068], ["Nb", "2e", 0.474, 0.25, 0.1728], ["S", "2e", 0.3403, 0.25, 0.8673], ["S", "2e", 0.6785, 0.25, 0.4573], ["S", "2e", 0.7402, 0.25, 0.8568]], "relaxed_in": "r²SCAN", "starting_structure": "a calculated one from the Open Quantum Materials Database"}, "values": {"refractive_index_at_long_wavelengths": 3.37, "electronic_permittivity": 11.4, "refractive_index_at_589_nm": 2.87, "refractive_index_at_589_nm_by_polarisation": {"along b": 2.88, "at 20° from a": 2.79, "at 47° from c": 2.96}, "birefringence_at_long_wavelengths": 1.356, "birefringence_at_589_nm": 0.168, "abbe_number": null, "onset_of_direct_absorption_at_1_per_μm_eV": 0.77, "onset_above_band_gap_eV": 0.14, "onset_of_direct_absorption_at_10_per_μm_eV": 0.89, "direct_absorption_at_589_nm_per_μm": 23, "efficiency_of_an_ideal_solar_cell_0.5_μm_thick_by_direct_absorption_percent": 18.7}, "ground_state": {"method": "r²SCAN", "program": "dft", "energy_above_hull_meV_per_atom": 35, "magnetic_order": "antiferromagnetic", "kind_of_order_is_decided_in_this_method": false}, "notes_on_the_results": {"notes": ["Every transition is moved up by 0.31 eV, which makes the least direct gap 0.77 eV, as in HSE06. The band gap in HSE06 is 0.64 eV, and without phonons nothing is absorbed between the two.", "The transition across r²SCAN's least direct gap is weak: its Kane energy 2|p|²/m is 0.24 eV, as a mean over polarisations. The first transition at that point whose mean Kane energy is 1 eV or more lies 0.40 eV higher.", "Some polarisation reaches 1 per μm at 0.77 eV, and at 0.90 eV all of them do, a spread of 0.12 eV. The first polarisation lies along c and the last nearly perpendicular to the bc plane, 89° apart.", "Up to 8 eV, the mean ε₂, smoothed by 0.1 eV, has peaks of 7.4 at 1.2 eV, 6.5 at 1.6 eV, 7.0 at 3.1 eV and 7.4 at 6.2 eV.", "Light of 589 nm lies above the direct gap, so the index there is the real part of a complex one, which we haven't tested and which can change fast with the wavelength. The mean index doesn't rise from 656 nm to 486, where it is 3.18 and 2.87, so it has no Abbe number.", "Sunlight (AM1.5G) offers 61.2 mA/cm² above the band gap of 0.64 eV, of which a film 500 nm thick on a mirror, with no reflection at its front, absorbs 56.2 by direct transitions. With only the radiative loss of a perfect absorber with that gap, a film's efficiency would be 18.7%.", "The remaining notes are on the crystal's structure and ground state.", "The magnetic order is undecided, since the lowest states are too close to rank with confidence."]}, "run_times": {"this_property": ["HSE06 single point with band energies, 2 runs (24 atoms, 18 k-points, spin-polarised): 2.8 min (bands at 7 k-points) and 4.0 min (bands at 14 k-points) on 16 vCPUs (Intel Xeon).", "PBEsol+U single point (24 atoms, 6 k-points, spin-polarised): 23 s on 4 vCPUs (Intel Xeon).", "HSE06 single point (24 atoms, 18 k-points, spin-polarised): 78 s on 16 vCPUs (Intel Xeon).", "r²SCAN single point with independent-particle optics (24 atoms, 192 k-points, 96-point k-mesh for the optics, 251 bands, k·p interpolation between the k-points, spin-polarised): 4.3 min on 16 vCPUs (Intel Xeon).", "r²SCAN single point with independent-particle optics (24 atoms, 192 k-points, 1 k-point for the optics, 70 empty bands, spin-polarised): 5.8 min on 16 vCPUs (Intel Xeon).", "Together these used 4.9 vCPU-hours."]}}